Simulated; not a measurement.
{"formula": "Bi2SiO5", "space_group": "Cmc2_1", "property": "point defect", "of": {"defect": "Cl on O's site", "site": ["O", "8b", 0.2512, 0.4864, 0.2248]}, "method": {"name": "r²SCAN supercell at one k-point, searched from several starting structures in PBEsol, corrected for its size, and set against HSE06's band edges", "program": "VASP 6.6.1, with our DFT code for the band edges and the permittivity, and pydefect 0.10.1 for the correction", "known_error": "Twenty donors' levels were 0.15 eV from measured ones on average, but the seven deeper than 0.1 eV were 0.4 off and the worst 1.4; formation energies were 0.5 eV off for Schottky and Frenkel pairs, nearly all in halides, and a like calculation of neutral oxygen vacancies was 0.8 eV off."}, "notes": ["Cl₂ and O₂ are taken as no richer than at 1000 K and 1 bar, and all else is at 0 K.", "Only the nearest neighbours are listed, so longer bonds may be left out. In such a compound of Bi, HSE06's gap may be too wide as well as too narrow, and the levels' depths err with it. The edges' error also passes into the formation energies of charged states, and of those with a shallow or localised carrier.", "The remaining notes are on the crystal's structure and ground state.", "With spin–orbit coupling a gap in r²SCAN is usually too narrow, so it needn't be nearer the real one than the gap without."], "values": {"host_band_gap_eV": 4.02, "stable_charges": [1, 0], "further_charges_may_be_stable": true, "transition_levels": [{"charges": "+1/0", "above_valence_band_eV": 3.82, "below_conduction_band_eV": 0.2, "kind": "electron localised at the defect"}], "formation_energy_with_fermi_level_at_valence_band_top_eV": {"+1": 0.27, "0": 4.09}, "formation_energy_with_fermi_level_in_mid_gap_eV": 2.28, "growth_for_these_energies": {"favours_the_defect": "most", "chemical_potentials_from_elements_at_0_K_eV": {"Cl": -2.19, "O": -2.17}, "in_equilibrium_with": ["the phases into which the crystal would decompose, in its place", "elemental Bi", "solid Bi₄Si₃O₁₂ from the Materials Project", "solid Bi₂₄O₃₁Cl₁₀ from the Materials Project"]}, "unpaired_electrons": {"+1": 0, "0": 1}, "capture_of_a_carrier": {"charge_before": 0, "captures": "hole", "zero_phonon_line_eV": 3.82, "relaxation_energy_eV": 1.16, "mean_phonon_energy_meV": 41, "huang_rhys_factor": 28.2, "classical_barrier_to_nonradiative_capture_eV": 1.51, "emission_peak_if_radiative_eV": 2.65, "emission_width_at_300_K_eV": 0.63}}, "structure": {"cell": {"a": 15.236, "b": 5.49, "c": 5.34}, "sites": [["Bi", "8b", 0.1654, 0.2186, 0], ["Si", "4a", 0, 0.3223, 0.4382], ["O", "4a", 0, 0.4777, 0.7036], ["O", "8b", 0.0909, 0.1741, 0.4179], ["O", "8b", 0.2512, 0.4864, 0.2248]], "relaxed_in": "r²SCAN", "starting_structure": "a calculated one from the Materials Project"}, "ground_state": {"method": "r²SCAN", "program": "our DFT code", "energy_above_hull_meV_per_atom": 11, "magnetic_order": "none"}, "notes_on_the_results": {"notes": ["Charges from +1 to −1 were calculated, in a supercell of 64 atoms whose images lie 9.7 Å apart. There, at one mean-value k-point, away from Γ, VASP relaxed ten defect structures with PBEsol, and then, with r²SCAN, the best at each charge that the defect held. A relaxation stops, often at its first step in the second functional, once it is predicted to gain under 4 meV more in the first or 8 meV in the second, and that gain is counted. One that runs out of steps may have up to 50 meV left. The size correction (after Kumagai and Oba) uses a static permittivity of 16 to 46 by axis. Of three sites it is on the one that is lowest at a charge of +1, by 0.15 and 1.41 eV in PBEsol. Its other charges were started only there, and on another site its levels may differ.", "Aligned by the mean electrostatic potential, HSE06's valence-band top lies 0.55 eV below r²SCAN's, and its conduction-band bottom 0.20 eV above r²SCAN's, whose gap is 3.27 eV with the supercell's settings. These values leave out spin–orbit coupling, which narrows the ground state's gap by 0.35 eV. Unless it is said below, a deep level stays put while those edges move, so its depth changes by that edge's shift.", "At the level (+1/0) the electron is localised on a single Bi (one with 1 Cl and 4 O neighbours). Its energy is taken from the orbital that it fills, in the distorted cell with that orbital empty, since r²SCAN would spread it out, and moves with the conduction-band bottom from r²SCAN to HSE06. It isn't known whether the defect can turn negative, since no starting structure put a second electron into the first one's distortion.", "At a charge of +1, it has 4 Bi at 2.66 to 2.76 Å and 6 O at 2.72 to 3.22 Å, where O had 4 Bi at 2.16 to 2.55 Å and 6 O at 2.67 to 3.16 Å, and lies 0.3 Å off the site. At a charge of 0 the defect has the localised electron. 62% of its orbital is on one Bi, with 7% on one Cl nearby. The Bi's 4 bonds to O, of 2.22 to 2.51 Å, change by between −0.03 and +0.31 Å, and its bond to Cl, of 2.71 Å, lengthens by 0.27 Å. The Bi moves 0.19 Å relative to those neighbours.", "These energies put the crystal 11 meV per atom above its competing phases of other formulas, which is within the functional's error, so it is taken as level with them, which narrows the chemical potentials' range or fixes them.", "At a charge of 0 the defect can capture a hole from the valence-band top, which frees 3.82 eV. The atoms then move, by 6.3 amu^½ Å in mass-weighted distance, and give 1.16 eV to phonons, so the emission peaks at 2.65 eV. Of that relaxation, 0.36 eV is the correction for the cell's size, mostly for the ions' polarisation beyond it. The motion and its forces are only those within the cell. By the forces that set off that motion, the phonons' mean energy is 41 meV, and so the Huang–Rhys factor is 28. That makes the band 0.52 eV wide at half its height in the cold, and 0.63 eV at 300 K. The two states' parabolas cross 1.5 eV up, which is the classical barrier to capture without light. Any error in HSE06's gap passes into these energies. Stiff modes rule the phonons' mean energy, so the Huang–Rhys factor is a lower bound. The hole is taken from its band's edge, though by this method it first traps itself in this crystal, by 0.32 eV, which would lower the zero-phonon line by as much. In our tests in GaN, this method's emission peaks were 0.15 to 0.9 eV too low.", "The remaining notes are on the crystal's structure and ground state.", "Without spin–orbit coupling, a wide gap in r²SCAN of an oxide of Bi is typically within about 10% of the measured edge of absorption."]}, "run_times": {"this_property": ["Our DFT code, HSE06 single point (16 atoms, 24 k-points): 20 s on 16 vCPUs (AMD EPYC).", "Our DFT code, r²SCAN single point with band energies (16 atoms, 100 k-points, bands at 4 k-points): 19 s on 4 vCPUs (AMD EPYC).", "Our DFT code, r²SCAN DFPT Γ-point phonons, permittivity and Born charges with their ground state (16 atoms, 36 k-points, 36-point k-mesh for the density and further k-points of its own for the field's response): 72 s on 4 vCPUs (AMD EPYC 9R05).", "Our DFT code, r²SCAN DFPT Γ-point phonons with their ground state (16 atoms, 200 k-points): 54 s on 16 vCPUs (AMD EPYC).", "pydefect, finite-size charge corrections, 12 runs: 2 to 6 s each on 4 vCPUs, summing to 43 s.", "Its runs, timed or not, include those on the perfect crystal, and any on an element, but not those behind its hull of competing phases."]}}